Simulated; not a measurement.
{"formula": "K3NpO4(OH)2·2H2O", "space_group": "P2_1/c", "property": "electronic permittivity and Born charges", "method": {"name": "HSE06 perturbation theory, with the ions held, on the structure from r²SCAN", "program": "dft", "known_error": "In our tests of HSE06 on 19 crystals without moments, the electronic permittivity was typically 2% from the measured one, and at worst 35% too low, but no tested crystal was molecular or hydrogen-bonded or had Pa or a heavier actinide."}, "notes": ["The indices and the reflectance, at normal incidence, hold well below the gap and above the vibrations, and the polarisability is by Clausius and Mossotti's relation. A single permittivity is a mean over directions, and the single index and the reflectance follow from the mean electronic permittivity. The principal indices are listed lowest first, and the birefringence is their spread.", "Tensors have x along a and y in the plane of a and b, and a Born tensor is that of the atom at its site's listed position, with a row for each direction of the field. An element's sites are numbered in the structure's order.", "The structure's stability wasn't tested in HSE06.", "The values leave out spin–orbit coupling.", "The remaining notes are on the crystal's structure and ground state.", "Where empty 5f levels set the gap, that in r²SCAN can be far narrower than a hybrid functional's, and we haven't tested it against measurement.", "With spin–orbit coupling a gap in r²SCAN is usually too narrow, so it needn't be nearer the real one than the gap without."], "structure": {"cell": {"a": 7.8, "b": 8.35, "c": 7.712, "beta": 119.4}, "sites": [["K", "2a", 0, 0, 0], ["K", "4e", 0.4133, 0.1943, 0.4595], ["Np", "2c", 0, 0, 0.5], ["O", "4e", 0.1347, 0.1954, 0.5793], ["O", "4e", 0.1714, 0.5657, 0.903], ["O", "4e", 0.224, 0.6048, 0.3206], ["O", "4e", 0.4467, 0.5025, 0.6879], ["H", "4e", 0.1916, 0.7155, 0.3328], ["H", "4e", 0.3634, 0.5406, 0.5479], ["H", "4e", 0.4306, 0.5378, 0.3032]], "relaxed_in": "r²SCAN", "starting_structure": "a calculated one from the Materials Project"}, "values": {"electronic_permittivity": 2.58, "refractive_index": 1.61, "principal_refractive_indices": [1.577, 1.609, 1.634], "birefringence": 0.057, "reflectance_below_the_gap": 0.054, "electronic_polarisability_Å3_per_formula_unit": 18.0, "electronic_permittivity_tensor": [[2.66, 0, -0.04], [0, 2.59, 0], [-0.04, 0, 2.5]], "born_charges_e": [{"site": "K1", "mean": 1.24, "tensor": [[1.08, -0.02, -0.3], [0.09, 1.35, 0.14], [-0.15, -0.07, 1.27]]}, {"site": "K2", "mean": 1.26, "tensor": [[1.43, 0.09, 0.08], [0.1, 1.17, -0.17], [0, -0.04, 1.17]]}, {"site": "Np", "mean": 4.54, "tensor": [[5.05, 0.14, -0.42], [-0.02, 4.75, 0.64], [-0.46, 0.46, 3.83]]}, {"site": "O1", "mean": -1.46, "tensor": [[-1.07, -0.71, -0.22], [-0.74, -2.42, -0.52], [-0.24, -0.48, -0.91]]}, {"site": "O2", "mean": -1.6, "tensor": [[-2.51, -0.64, 0.71], [-0.7, -1.16, 0.29], [0.74, 0.28, -1.12]]}, {"site": "O3", "mean": -1.56, "tensor": [[-1.28, 0.27, -0.25], [0.07, -1.24, -0.28], [-0.28, -0.36, -2.15]]}, {"site": "O4", "mean": -1.27, "tensor": [[-1.34, 0.14, -0.33], [0.06, -1.01, 0.15], [-0.25, 0.19, -1.45]]}, {"site": "H1", "mean": 0.48, "tensor": [[0.32, -0.36, -0.11], [-0.16, 0.83, 0.16], [-0.12, 0.3, 0.29]]}, {"site": "H2", "mean": 0.7, "tensor": [[0.35, -0.11, 0.32], [-0.05, 0.42, -0.34], [0.25, -0.42, 1.32]]}, {"site": "H3", "mean": 0.56, "tensor": [[1.04, -0.28, 0.17], [-0.2, 0.35, 0.01], [0.2, -0.02, 0.3]]}]}, "ground_state": {"method": "r²SCAN", "program": "dft", "energy_above_hull_meV_per_atom": 0, "magnetic_order": "none"}, "run_times": {"this_property": ["HSE06 single point (36 atoms, 16 k-points): 2.1 min on 16 vCPUs (AMD EPYC).", "HSE06 DFPT permittivity and Born charges with their ground state (36 atoms, 16 k-points): 13 min on 32 vCPUs (Intel Xeon).", "Together these used 7.4 vCPU-hours."]}}